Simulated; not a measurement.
{"formula": "Li2SrPuBr8", "space_group": "P-1", "property": "magnetic ground state among collinear orders", "method": {"name": "r²SCAN+U (U = 1 eV on Pu)", "program": "dft", "known_error": "Our tests don't give its error for the magnetic order of a compound of Np or Pu, and it can choose the wrong order, or give one to a crystal that really has none."}, "notes": ["The moments are spins alone, and a site's is that within a sphere whose radius is about 0.4 of its atom's shortest bond.", "A label such as Br2 counts that element's sites, in the structure's order.", "The values with spin–orbit coupling rest on a further run, with no atom moved and the spins started along c. All the others leave it out. A small change in an actinide's spin doesn't show that the coupling matters little.", "The moments on plutonium are the spins alone, without the orbital moment, which opposes the spin and is usually as large or larger. The real moments on plutonium, and their order, may be quite different, or they may vanish."], "caution": "Some of these results are doubtful; see the notes after them.", "values": {"magnetic_order": "ferromagnetic", "kind_of_order_is_decided_in_this_method": false, "net_moment_μB_per_formula_unit": 4.0, "magnetisation_T": 0.12, "site_moments_μB": {"Pu": 4.04, "Br2": -0.04, "Br3": -0.05}, "with_spin_orbit": {"sizes_of_spin_moments_μB": {"Pu": 3.83}, "net_spin_moment_μB_per_formula_unit": 3.86}, "without_it_on_the_same_k_points": {"sizes_of_spin_moments_μB": {"Pu": 4.04}, "net_spin_moment_μB_per_formula_unit": 4.0}, "list_of_orders": [{"order": "spins opposed in all of the Pu–Pu pairs at 6.86 Å, none at 7.07 Å and none at 8.95 Å", "energy_meV_per_magnetic_atom": -0.3}, {"order": "spins opposed in none of the Pu–Pu pairs at 6.86 Å, all at 7.07 Å and none at 8.95 Å", "energy_meV_per_magnetic_atom": 0.0}, {"order": "spins opposed in none of the Pu–Pu pairs at 6.86 Å, all at 7.07 Å and all at 8.95 Å", "energy_meV_per_magnetic_atom": 0.0}, {"order": "parallel spins", "energy_meV_per_magnetic_atom": 0}]}, "structure": {"cell": {"a": 6.856, "b": 7.073, "c": 8.946, "alpha": 71.64, "beta": 88.95, "gamma": 79.06}, "sites": [["Li", "2i", 0.4606, 0.3547, 0.1734], ["Sr", "1a", 0, 0, 0], ["Pu", "1b", 0, 0, 0.5], ["Br", "2i", 0.1044, 0.2536, 0.2069], ["Br", "2i", 0.127, 0.2229, 0.6695], ["Br", "2i", 0.3673, 0.7529, 0.5543], ["Br", "2i", 0.4056, 0.7336, 0.0623]], "relaxed_in": "r²SCAN+U (U = 1 eV on Pu)", "starting_structure": "a calculated one from the Alexandria database"}, "ground_state": {"method": "r²SCAN+U", "program": "dft", "energy_above_hull_meV_per_atom": 39}, "notes_on_the_results": {"notes": ["By their coarse meshes of k-points, the list's energies can be several meV off.", "The lowest orders that were compared lie within 1 meV per magnetic atom of each other, so in this method the crystal would order only below about 10 K, if at all, unless other pairs of spins couple more strongly.", "The magnetic order is undecided, since the lowest states are too close to rank with confidence. One of them has opposed spins and no net moment, and the values are for another.", "This is the lowest state found from eight collinear starts. The list's distances and energies, per Pu, are from rougher runs with fewer k-points, on the structure relaxed from parallel spins. With the full k-points, and relaxed only where that promised a gain, the best other state lies within 0.1 meV per Pu of it. The list leaves out further states, from +0.2 up.", "The electrons with a U may settle in several states, and this is the lowest that a search found in this cell."]}}